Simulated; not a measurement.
{"material": "ZnO with Be on 8.33% of the cation sites, as a (0001) film at -2% biaxial strain", "wanted": "its permittivity, stiffness and piezoelectric constants", "series": ["ZnO with 4 Be on cation sites, in a cell of 48 formula units, as a film: the strain changes", "ZnO with 4 X on cation sites, in a cell of 48 formula units, as a film at -2% strain: the element X changes", "ZnO with n Be on cation sites, in a cell of 48 formula units, as a film at -2% strain: the number n changes"], "method": "Plane-wave PAW DFT in our DFT code, at 0 K, in a neutral periodic cell of 48 formula units, Zn44Be4O48, with a smooth cutoff centred at 570 eV (510 in HSE06). Structures were searched with the learned potential PET-MAD, and relaxed on the forces of r²SCAN+rVV10. The cations are in one fixed quasi-random arrangement. The film is a bulk cell with no surfaces, whose plane is held at this strain from the same composition's stress-free wurtzite phase (positive is tensile). Its height is free. Values in r²SCAN, PBEsol and LDA are each relaxed again in that functional, on its own lattice. Gaps are between the last filled and the first empty level on four k-points that include Γ, after a search for lower electronic states, and HSE06's are on the r²SCAN+rVV10 structures. Optical permittivities and Born charges are by perturbation theory, on k-points that our DFT code refines. The ions' harmonic response, the stiffness and the Berry phases are by finite differences on a shifted 2×2×2 k-mesh.", "definitions": "Permittivities are relative and at fixed strain, stiffnesses are at fixed field, and piezoelectric constants are the proper ones. All are those of one domain, with no part from moving walls, hopping defects or a change of phase. Axis 3 is c, from a cation to the anion that it bonds along c, and the tensors are averaged about it. d33f = e33/C33 and e31f = e31 − e33·C13/C33 are a clamped film's, kt² = e33²/(e33² + ε₀·ε33·C33), and the sound speed is the longitudinal one at open circuit. Stiffnesses are the slopes of the stress in the strained state, and C13 is that of σ3. The effective polar frequency is that at which one vibration with all the Born charges' strength would give the ions' part of the permittivity. The shifts are means along axis 3, for a field or a strain along it, and linearity is tested only there. Coordinations are Hoppe's effective ones.", "known_errors": ["Mean errors of r²SCAN+rVV10 against measurements at room temperature, with marks that were set beforehand: undoped wurtzites' stiffness, 5% on 15 values (mark 10%); undoped wurtzites' piezoelectric constants, 17% on 6 values (mark 20%); undoped wurtzites' static permittivity, 8% on 5 values (mark 15%); d33 in wurtzite alloys other than AlScN, 57% on 4 values (mark 30%), which misses; their gain in d33, 37% on 6 changes with doping (mark 50%); wurtzites' optical permittivity, 12% on 11 values (mark 10%) and 37% on 5 changes with doping (mark 50%), which misses.", "For ZnO and its alloys alone, the sizes were off by these amounts: static permittivity +12 to +18% (2 values); constants e +9 to +43% (3 values); constants d +71 to +122% (2 values); stiffness −19 to +14% (5 values); optical permittivity +13 to +20% (7 values).", "Most alloys' measured values are films' or resonators', and laboratories differ by up to about half, so that error may not all be the method's. Strained films, GaN's piezoelectric constants and hosts other than AlN, GaN and ZnO weren't checked against measurements.", "Against denser k-meshes, in three alloys, the semilocal permittivities, stiffnesses and e33 moved by 0.2% at most, and the shears' e by under 2%.", "In 8 polar cells VASP, along our DFT code's patterns of shifts, differed on average by 12.6% in the ions' part of ε33, 1.2% in e33 and 0.3% in C33.", "In 12 nitride alloys, the standard deviation between two or three quasi-random arrangements was 0 to 8% in e33, 1 to 12% in d33f and 0 to 5% in ε33."], "phases": {"wurtzite": {"static_permittivity_33": {"r²SCAN+rVV10": 9.03, "r²SCAN": 9.18, "PBEsol": 10.1, "LDA": 9.42}, "static_permittivity_11": {"r²SCAN+rVV10": 8.33, "r²SCAN": 8.38, "PBEsol": 9.31, "LDA": 8.77}, "optical_permittivity_33": {"r²SCAN+rVV10": 4.32, "r²SCAN": 4.28, "PBEsol": 4.99, "LDA": 4.83}, "optical_permittivity_11": {"r²SCAN+rVV10": 4.15, "r²SCAN": 4.11, "PBEsol": 4.81, "LDA": 4.64}, "e33_C_per_m2": {"r²SCAN+rVV10": 1.04, "r²SCAN": 0.98, "PBEsol": 0.98, "LDA": 1.05}, "e31_C_per_m2": {"r²SCAN+rVV10": -0.79, "r²SCAN": -0.77, "PBEsol": -0.79, "LDA": -0.82}, "e15_C_per_m2": {"r²SCAN+rVV10": -0.6, "r²SCAN": -0.57, "PBEsol": -0.57, "LDA": -0.6}, "d33f_pm_per_V": {"r²SCAN+rVV10": 3.78, "r²SCAN": 3.6, "PBEsol": 3.68, "LDA": 3.61}, "e31f_C_per_m2": {"r²SCAN+rVV10": -1.27, "r²SCAN": -1.21, "PBEsol": -1.23, "LDA": -1.3}, "thickness_coupling_kt2_percent": {"r²SCAN+rVV10": 4.7, "r²SCAN": 4.2, "PBEsol": 3.9, "LDA": 4.4}, "C33_GPa": {"r²SCAN+rVV10": 276, "r²SCAN": 272, "PBEsol": 265, "LDA": 292}, "C11_GPa": {"r²SCAN+rVV10": 226, "r²SCAN": 226, "PBEsol": 217, "LDA": 235}, "C12_GPa": {"r²SCAN+rVV10": 142, "r²SCAN": 138, "PBEsol": 133, "LDA": 147}, "C13_GPa": {"r²SCAN+rVV10": 127, "r²SCAN": 122, "PBEsol": 119, "LDA": 134}, "C44_GPa": {"r²SCAN+rVV10": 36, "r²SCAN": 38, "PBEsol": 36, "LDA": 38}, "sound_speed_along_c_km_per_s": {"r²SCAN+rVV10": 7.06, "r²SCAN": 7.02, "PBEsol": 6.91, "LDA": 7.14}, "gap_eV": {"r²SCAN+rVV10": 1.45, "r²SCAN": 1.49, "PBEsol": 0.94, "LDA": 1.05, "HSE06": 2.79}, "lattice_constants_A": {"r²SCAN+rVV10": [3.115, 5.223], "r²SCAN": [3.124, 5.235], "PBEsol": [3.118, 5.237], "LDA": [3.079, 5.179]}, "what_explains_them_in_r²SCAN+rVV10": {"c_over_a": 1.677, "mean_u": 0.3696, "least_and_most_buckling_of_a_column_A": [0.64, 0.81], "volume_per_cation_site_A3": 21.94, "density_g_per_cm3": 5.803, "by_element": {"Zn": {"coordination": 4.0, "bond_A": 1.951, "bader_charge_e": 1.29, "born_charge_11_33_e": [2.04, 2.14], "shift_against_O_pm_per_MV_per_cm": 0.27, "shift_against_O_pm_per_percent_of_strain": 1.23}, "Be": {"coordination": 4.0, "bond_A": 1.674, "bader_charge_e": 1.76, "born_charge_11_33_e": [1.94, 2.02], "shift_against_O_pm_per_MV_per_cm": 0.21, "shift_against_O_pm_per_percent_of_strain": -0.01}, "O": {"coordination": 3.8, "bond_A": 1.908, "bader_charge_e": -1.33, "born_charge_11_33_e": [-2.03, -2.13]}}, "mean_stress_in_the_plane_GPa": -4.9, "effective_polar_frequency_11_33_per_cm": [434, 429], "ions'_part_of_the_permittivity_33": {"linear": 4.71, "between fields of ±1 MV/cm": 4.71}, "with_the_ions_clamped": {"e33_C_per_m2": -0.72, "C33_GPa": 361}, "ions'_part_of_e33_C_per_m2": {"linear": 1.76, "between strains of ±0.5%": 1.76}}}}, "changes": {"from": "ZnO with Be on 8.33% of the cation sites, as a (0001) film at 0% biaxial strain", "the wurtzite phase's static permittivity along c": {"r²SCAN+rVV10": -0.41, "r²SCAN": -0.4, "PBEsol": -0.42, "LDA": -0.39, "methods_agree_on_the_sign": "yes"}, "the wurtzite phase's e33, in C/m²": {"r²SCAN+rVV10": -0.24, "r²SCAN": -0.24, "PBEsol": -0.22, "LDA": -0.22, "methods_agree_on_the_sign": "yes"}, "the wurtzite phase's d33 with its plane clamped, in pm/V": {"r²SCAN+rVV10": -1.7, "r²SCAN": -1.65, "PBEsol": -1.61, "LDA": -1.48, "methods_agree_on_the_sign": "yes"}, "the wurtzite phase's thickness coupling kt², in %": {"r²SCAN+rVV10": -3.1, "r²SCAN": -2.8, "PBEsol": -2.5, "LDA": -2.5, "methods_agree_on_the_sign": "yes"}, "the wurtzite phase's C33, in GPa": {"r²SCAN+rVV10": 41, "r²SCAN": 40, "PBEsol": 38, "LDA": 42, "methods_agree_on_the_sign": "yes"}}, "r²SCAN+rVV10_structure_of_the_wurtzite_phase": {"cell_A": [[9.344, 0.0, 0.0], [0.0, 10.789, 0.0], [0.0, 0.0, 10.446]], "fractional_positions": {"Zn": "0.0010 0.9965 0.0010; 0.1691 0.2512 0.0024; 0.9980 0.1661 0.2481; 0.1728 0.4178 0.2592; 0.0062 0.9988 0.5005; 0.1749 0.2473 0.4981; 0.9998 0.1655 0.7526; 0.1770 0.4183 0.7409; 0.0016 0.4987 0.0011; 0.1708 0.7511 0.0018; 0.9961 0.6689 0.2488; 0.1713 0.9185 0.2602; 0.0092 0.5015 0.5004; 0.1769 0.7489 0.5011; 0.9991 0.6688 0.7537; 0.1753 0.9177 0.7429; 0.3344 0.0014 0.0000; 0.4972 0.2605 0.9916; 0.3400 0.1644 0.2557; 0.5003 0.4244 0.2551; 0.4923 0.2535 0.5050; 0.3377 0.1663 0.7430; 0.3367 0.4978 0.9911; 0.4999 0.7498 0.0093; 0.3383 0.6611 0.2575; 0.5003 0.9116 0.2576; 0.4980 0.7467 0.4919; 0.3398 0.6547 0.7438; 0.4948 0.9154 0.7443; 0.6634 0.0006 0.9997; 0.8327 0.2523 0.0012; 0.6636 0.1696 0.2494; 0.8277 0.4264 0.2513; 0.6582 0.0023 0.5004; 0.8340 0.2526 0.5002; 0.6620 0.1739 0.7501; 0.8262 0.4204 0.7495; 0.6558 0.5000 0.0004; 0.8279 0.7472 0.0087; 0.8282 0.9107 0.2520; 0.6564 0.5036 0.4988; 0.8272 0.7461 0.4942; 0.6616 0.6597 0.7504; 0.8294 0.9135 0.7500", "Be": "0.3356 0.9989 0.4988; 0.4983 0.4179 0.7365; 0.3389 0.4953 0.5016; 0.6641 0.6659 0.2483", "O": "0.9993 0.9941 0.1889; 0.1709 0.2495 0.1898; 0.0024 0.1683 0.4343; 0.1916 0.4234 0.4480; 0.9994 0.9968 0.6865; 0.1661 0.2481 0.6833; 0.0002 0.1661 0.9393; 0.1664 0.4162 0.9281; 0.0045 0.4988 0.1883; 0.1717 0.7504 0.1904; 0.0045 0.6711 0.4350; 0.1904 0.9240 0.4471; 0.0001 0.5001 0.6868; 0.1712 0.7457 0.6871; 0.9989 0.6691 0.9406; 0.1690 0.9172 0.9299; 0.3373 0.9979 0.1845; 0.4989 0.2586 0.1804; 0.3375 0.1439 0.4430; 0.4784 0.4235 0.4403; 0.3364 0.0031 0.6592; 0.4989 0.2720 0.6911; 0.3341 0.1669 0.9296; 0.4985 0.4210 0.9011; 0.3335 0.4997 0.1762; 0.5178 0.7396 0.1978; 0.3346 0.6402 0.4456; 0.4786 0.9227 0.4443; 0.3546 0.4882 0.6666; 0.5013 0.7486 0.6774; 0.3362 0.6675 0.9310; 0.4984 0.9137 0.9313; 0.6635 0.0004 0.1870; 0.8315 0.2565 0.1876; 0.6616 0.1723 0.4359; 0.8325 0.4235 0.4385; 0.6641 0.0047 0.6866; 0.8340 0.2516 0.6858; 0.6645 0.1687 0.9364; 0.8284 0.4207 0.9370; 0.6623 0.5216 0.1900; 0.8102 0.7377 0.1961; 0.6632 0.6658 0.4095; 0.8311 0.9191 0.4383; 0.6446 0.4896 0.6860; 0.8281 0.7448 0.6810; 0.6636 0.6670 0.9342; 0.8314 0.9137 0.9374"}}, "run_times": ["one phase's search with PET-MAD, and its r²SCAN+rVV10 relaxations in our DFT code, 2 runs (96 atoms): 80 to 109 s each on 8 vCPUs (AMD EPYC).", "one phase's r²SCAN+rVV10 relaxations in our DFT code as a clamped film, with starts and steps from PET-MAD (96 atoms): 149 s on 8 vCPUs (AMD EPYC).", "r²SCAN+rVV10 relaxations and responses to fields and strains, for 1 phase, in our DFT code (96 atoms): 98 s on one H100.", "the phases relaxed again in r²SCAN, in our DFT code, with steps from PET-MAD (96 atoms): 90 s on 8 vCPUs (AMD EPYC).", "r²SCAN relaxations and responses to fields and strains, for 1 phase, in our DFT code (96 atoms): 65 s on one H100.", "the phases relaxed again in PBEsol, in our DFT code, with steps from PET-MAD (96 atoms): 53 s on 8 vCPUs (AMD EPYC).", "PBEsol relaxations and responses to fields and strains, for 1 phase, in our DFT code (96 atoms): 59 s on one H100.", "the phases relaxed again in LDA, in our DFT code, with steps from PET-MAD (96 atoms): 82 s on 8 vCPUs (AMD EPYC).", "LDA relaxations and responses to fields and strains, for 1 phase, in our DFT code (96 atoms): 57 s on one H100.", "HSE06 single points in our DFT code, with a search for lower electronic states (96 atoms): 12 s on one H100."]}